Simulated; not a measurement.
{"formula": "HfCl4", "space_group": "P2/c", "property": "large polarons", "method": {"name": "r²SCAN+rVV10, by Fröhlich's model and Feynman's solution of it, from the band masses, the Born charges and the vibrations at Γ, with the response to a field in r²SCAN", "program": "dft", "known_error": "In our tests on six simple semiconductors and halides, the electrons' coupling lay within 20% of the value that follows from measurements in five (listed by Devreese, arXiv:cond-mat/0004497) and was half of it in CuCl (whose measured phonon we took from memory), and holes, edges of d or f bands and compounds of Pb, Bi or Po weren't tested."}, "notes": ["Spin–orbit coupling is left out. Where an edge is made of the levels of Hf, other than s levels, it can change that carrier's mass severalfold, and the other values change with the mass.", "Masses are in electron masses, at the polar phonons' energy from each band edge, and α is the Fröhlich coupling. The model leaves out short-range forces, which can trap a carrier whatever its α.", "Here k is in the reciprocal vectors of the cell that is given.", "The remaining notes are on the crystal's structure and ground state.", "The gap of a halide in r²SCAN+rVV10 is typically 25 to 35% too narrow, by our tests."], "structure": {"cell": {"a": 6.282, "b": 7.313, "c": 6.172, "beta": 108.92}, "sites": [["Hf", "2e", 0, 0.1646, 0.25], ["Cl", "4g", 0.2292, 0.1094, 0.9966], ["Cl", "4g", 0.2557, 0.3661, 0.4829]], "relaxed_in": "r²SCAN+rVV10", "starting_structure": "a measured one from the Crystallography Open Database"}, "values": {"electron_frohlich_coupling": 4.75, "electron_polaron_binding_meV": 143, "electron_polaron_mass_m_e": null, "hole_frohlich_coupling": 4.69, "hole_polaron_binding_meV": 137, "hole_polaron_mass_m_e": null, "mean_longitudinal_polar_phonon_meV": 28}, "ground_state": {"method": "r²SCAN+rVV10", "program": "dft", "energy_above_hull_meV_per_atom": 0, "magnetic_order": "none"}, "notes_on_the_results": {"notes": ["ε∞ is 3.17 and ε₀ is 5.53, and 1/ε∞ − 1/ε₀, as a mean over directions, is 0.126. The longitudinal polar modes that screen most lie between 13 and 49 meV. One mean stands for them only roughly.", "Electrons, at a point near k = (0.37, 0, −0.48): the conductivity mass is 2.8, and α uses ⟨√m⟩² = 3.0. Summed over the polar modes, α is 4.75, and with a mean phonon of 28 meV the length √(ħ/2mω) is 6.7 Å. The polaron is bound by 143 meV, and its mass is 13. With the band's anisotropy, the coupling adds to the polaron's mass, to first order, as α = 5.96 would in a round band. By direction and band, the masses run from about 1.5 to 7.7 or more, so one mass stands for them only roughly. The polaron's mass counts as no value, since at so strong a coupling it rises steeply with any error in α, and the carrier may trap itself. Another valley at Γ, 0.09 eV further from the gap, is left out.", "Holes, at Γ: the conductivity mass is 2.0, and α uses ⟨√m⟩² = 2.4. Summed over the polar modes, α is 4.69, and with a mean phonon of 27 meV the length √(ħ/2mω) is 7.7 Å. The polaron is bound by 137 meV, and its mass is 9.9. With the band's anisotropy, the coupling adds to the polaron's mass, to first order, as α = 5.94 would in a round band. By direction and band, the masses run from about 1.2 to 23 or more, so one mass stands for them only roughly. The polaron's mass counts as no value, since at so strong a coupling it rises steeply with any error in α, and the carrier may trap itself.", "Each band within 0.12 eV of an edge is calculated out to 0.4 Å⁻¹ from it, and interpolated smoothly between the calculated directions. The conductivity mass is from the carriers' mean squared speed in those bands, by Boltzmann's weights. Their kT is set to two fifths of the phonons' energy, so that a parabolic band's current would be carried at that energy.", "For the coupling and the range of masses, a band is taken as a parabola in each direction, which understates α and the polaron's mass where it flattens further out. Where it doesn't reach the phonons' energy, the parabola is fitted where it comes nearest to that, and is rough. In the coupling, a split-off band counts by its Boltzmann factor at 300 K, or is left out if it's over 0.04 eV away and flat in some direction. A polaron's mass is the conductivity mass times the factor that Feynman's whole solution gives for the ellipsoid that best fits its band."]}, "run_times": {"this_property": ["r²SCAN+rVV10 finite-difference Γ-point phonons with their ground state (10 atoms, 40 k-points): 43 s on 16 vCPUs (AMD EPYC).", "r²SCAN DFPT permittivity and Born charges with their ground state (10 atoms, 40 k-points, further k-points of its own for the field's response): 9 s on 16 vCPUs (AMD EPYC).", "r²SCAN+rVV10 single point with band energies, 2 runs (10 atoms, 40 k-points): 10 s (bands at 105 k-points) and 13 s (bands at 393 k-points) on 16 vCPUs (AMD EPYC).", "r²SCAN+rVV10 single point with band energies, 4 runs (10 atoms, 40 k-points): from 11 s (bands at 15 k-points) to 13 s (bands at 20 k-points) on 4 vCPUs (AMD EPYC), summing to 49 s.", "Together these used 23 vCPU-minutes."]}}